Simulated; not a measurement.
{"formula": "CdInPS", "space_group": "R3m", "property": "point defect", "of": {"defect": "In vacancy"}, "method": {"name": "HSE06 supercell at one k-point, with the atoms held where r²SCAN+rVV10 left them after a search in PBEsol, and corrected for its size", "program": "VASP 6.6.1, with our DFT code for the band gap and the permittivities, and pydefect 0.10.1 for the correction"}, "notes": ["Charges from +3 to −3 were calculated, in a supercell of 48 atoms whose images lie 11.0 Å apart. There, at one mean-value k-point, away from Γ, VASP relaxed 42 defect structures with PBEsol, and then, with r²SCAN+rVV10, the best at each charge that the defect held. A relaxation stops, often at its first step in the second functional, once it is predicted to gain under 4 meV more in the first or 8 meV in the second, and that gain is counted. One that runs out of steps may have up to 50 meV left. The size correction (after Kumagai and Oba) uses a static permittivity of 10.6 to 10.8 by axis.", "The remaining notes are on the crystal's structure and ground state.", "The gap in r²SCAN+rVV10 is typically 20 to 30% too narrow, by our tests."], "caution": "Some of these results are doubtful; see the notes after them.", "structure": {"cell": {"a": 4.148, "c": 20.371}, "sites": [["Cd", "3a", 0, 0, 0], ["In", "3a", 0, 0, 0.4966], ["P", "3a", 0, 0, 0.1242], ["S", "3a", 0, 0, 0.6208]], "relaxed_in": "r²SCAN+rVV10", "starting_structure": "a calculated one, made by putting other elements into a structure from the Materials Project or the Crystallography Open Database and relaxing it with the learned potential PET-OMat"}, "values": {"host_band_gap_eV": 1.58, "stable_charges": null, "transition_levels": [{"charges": "+3/+1", "above_valence_band_eV": 0.45, "below_conduction_band_eV": 1.13}, {"charges": "+1/-2", "above_valence_band_eV": null, "below_conduction_band_eV": null}, {"charges": "-2/-3", "above_valence_band_eV": 1.42, "below_conduction_band_eV": 0.16}]}, "ground_state": {"method": "r²SCAN+rVV10", "program": "our DFT code", "energy_above_hull_meV_per_atom": 12, "magnetic_order": "none"}, "notes_on_the_results": {"notes": ["VASP then ran HSE06 on seven of the defect's structures and on the perfect cell, with the atoms held. Those are the states that were stable in r²SCAN or might become so, and the hybrid hasn't tested any other charge. The valence-band top is the perfect cell's highest level, moved by r²SCAN's step from its k-point to the true top, and the gap of 1.6 eV is HSE06's by our DFT code.", "A hybrid can put a charge's structures and spins in another order than r²SCAN+rVV10 does, and tends to favour bonds between anions. So any other one that r²SCAN+rVV10 had relaxed was to be repeated too, if by r²SCAN+rVV10's differences of energy it would come within 0.2 eV of being stable in HSE06, or within 0.8 eV where it has more such bonds than r²SCAN+rVV10's choice. That added three runs, at a charge of +3, 0 and −1, but none of them changes the stable states.", "The level (+3/+1) lies 0.45 eV above the valence-band top and 1.13 eV below the conduction-band bottom. It takes more than one electron at once (negative U), and there the charge +2 lies 0.35 eV higher. (−2/−3) lies 1.42 eV above the valence-band top and 0.16 eV below the conduction-band bottom.", "At a charge of −3, its 3 nearest P (at first 2.52 Å away) move about 0.4 Å inwards, and its nearest S (at first 2.53 Å away) moves about 0.1 Å inwards. At a charge of −2, with one unpaired electron and 61% of the atoms' spin on one P, its 3 nearest P (at first 2.52 Å away) move by 0.1 to 0.4 Å inwards, and its nearest S (at first 2.53 Å away) moves about 0.1 Å inwards. At a charge of +1, one P atom nearby moves 2.6 Å, into the empty site, and then has 1 S at 2.17 Å and 2 P at 2.25 Å. At a charge of +3, one P atom nearby moves 2.5 Å, into the empty site, and then has 1 S at 2.17 Å and 2 P at 2.24 Å.", "At a charge of −1 or above, the vacancy's holes can bond the anions around it in many ways. So further starting structures brought those anions together, or moved one towards the empty site. The most promising new structures, if any, were also relaxed in r²SCAN+rVV10, and count where it finds them clearly lower. A still lower one isn't ruled out. That near the conduction-band bottom, and at so high a charge, (+1/−2) and (−2/−3) may not lie in the gap at all, given the error of the correction for the cell's size.", "At a charge of +1 and +3 it has in effect become P on In's site beside a vacancy of P. No barrier to that change was calculated, so a plain vacancy may persist, with other levels. Only the nearest neighbours are listed, so longer bonds may be left out.", "The study in r²SCAN has these doubts, which the hybrid hasn't tested. With the Fermi level at the conduction-band bottom, Cd on In's site and a distant vacancy of Cd together may cost less, so there this vacancy may turn into such a pair.", "The charge −2 is stable by only 0.02 eV, which is within this method's error, so it may not be stable at all.", "Separate calculations, on this crystal or similar ones, suggest that, at a charge of −2 or −3, the vacancy may have a lower structure than this search found, in which an atom of another element has left its own site for the empty one. So the values that this is estimated to change most aren't given, and others may be off by some tenths of an eV. The other values and notes are for the structures that were found, which may persist behind a barrier that wasn't calculated."], "on_the_method": {"known_error": "This sort of defect wasn't checked systematically, but donors' levels deeper than 0.1 eV were 0.3 eV from measured ones on average, and anion vacancies' 0.5 eV."}}, "run_times": {"this_property": ["Our DFT code, r²SCAN single point, 2 runs (4 atoms): 5 s (108 k-points) and 9 s (392 k-points) on 4 vCPUs (AMD EPYC).", "Our DFT code, r²SCAN single point with band energies, 2 runs (4 atoms, 108 k-points): 5 s (bands at 3 k-points) and 8 s (bands at 68 k-points) on 4 vCPUs (AMD EPYC).", "Our DFT code, HSE06 single point (4 atoms, 196 k-points): 12 s on 16 vCPUs (AMD EPYC).", "Our DFT code, r²SCAN single point with band energies (4 atoms, 196 k-points, bands at 4 k-points): 5 s on 4 vCPUs (AMD EPYC 9R45).", "Our DFT code, r²SCAN DFPT Γ-point phonons, permittivity and Born charges with their ground state (4 atoms, 256 k-points, 864-point k-mesh for the density and further k-points of its own for the field's response): 62 s on 4 vCPUs (Intel Xeon 6975P-C).", "pydefect, finite-size charge corrections, 58 runs: 2 to 3 s each on 4 vCPUs (AMD EPYC), summing to 2.6 min.", "Its runs, timed or not, include those on the perfect crystal, and the semilocal search for the defect's structures."]}}